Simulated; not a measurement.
{"formula": "MgPt2Au8", "space_group": "C2/m", "property": "electric field gradients and quadrupole couplings", "method": {"name": "r²SCAN", "program": "dft", "known_error": "These runs use's own PAW data, which differ from the ground state's."}, "notes": ["The gradients are for atoms at rest. Vzz is the tensor's principal value of largest size. A coupling is the size of eQVzz/h, for the isotope's tabulated quadrupole moment Q (Stone, IAEA, INDC(NDS)-0833, 2021). A site's number counts its element's sites in the structure's order.", "Spin–orbit coupling is left out, which can move the gradients at and beside Pt and Au. In our tests it moved some heavy elements' by next to nothing, and Bi's in Bi₂Se₃ by over half.", "We haven't compared a gradient at Pt with measurement, so the known error doesn't cover it."], "caution": "Some of these results are doubtful; see the notes after them.", "structure": {"cell": {"a": 14.66, "b": 4.106, "c": 6.399, "beta": 104.72}, "sites": [["Mg", "2a", 0, 0, 0], ["Pt", "4i", 0.2734, 0, 0.3689], ["Au", "4i", 0.0919, 0, 0.4513], ["Au", "4i", 0.1823, 0, 0.9115], ["Au", "4i", 0.3643, 0, 0.8155], ["Au", "4i", 0.4524, 0, 0.2677]], "relaxed_in": "r²SCAN", "starting_structure": "a calculated one from the Alexandria database"}, "values": {"sites": {"Mg": {"Vzz_1e21_V_per_m2": 0.14, "asymmetry": 0.89, "isotope": "25Mg", "quadrupole_coupling_size_MHz": 0.694, "highest_NQR_line_MHz": 0.187}, "Pt": {"Vzz_1e21_V_per_m2": 2.99, "asymmetry": 0.77}, "Au1": {"Vzz_1e21_V_per_m2": 7.15, "asymmetry": 0.1, "Vzz_axis": "along its bonds to Au and Mg", "isotope": "197Au", "quadrupole_coupling_size_MHz": 94.5, "highest_NQR_line_MHz": 47.3}, "Au2": {"Vzz_1e21_V_per_m2": 8.32, "asymmetry": 0.05, "Vzz_axis": "along a (along its bonds to Au and Mg)", "isotope": "197Au", "quadrupole_coupling_size_MHz": 110, "highest_NQR_line_MHz": 55.0}, "Au3": {"Vzz_1e21_V_per_m2": -4.29, "asymmetry": 0.02, "Vzz_axis": "at 22° to its shortest bond (to Pt)", "isotope": "197Au", "quadrupole_coupling_size_MHz": 56.7, "highest_NQR_line_MHz": 28.3}, "Au4": {"Vzz_1e21_V_per_m2": -7.21, "asymmetry": 0.45, "Vzz_axis": "at 58° to its shortest bond (to Au)", "isotope": "197Au", "quadrupole_coupling_size_MHz": 95.3, "highest_NQR_line_MHz": 49.3}}}, "ground_state": {"method": "r²SCAN", "program": "dft", "energy_above_hull_meV_per_atom": 68, "magnetic_order": "none"}, "notes_on_the_results": {"notes": ["At Au3, a coarser mesh of k-points changes the gradient by 5%.", "By Löwdin's projections in the DFT code, Au1's d orbitals hold 9.76 electrons, and dxy + dx²−y² − (dxz + dyz)/2 − dz² is −0.01, with z along the axis of Vzz; Au2's d orbitals hold 9.76 electrons, and dxy + dx²−y² − (dxz + dyz)/2 − dz² is 0.00, with z along the axis of Vzz; Au4's d orbitals hold 9.77 electrons, and dxy + dx²−y² − (dxz + dyz)/2 − dz² is +0.01, with z along the axis of Vzz. These counts move charge from anions to cations, so they compare only between sites with like neighbours, and to about 0.03 electron. A positive imbalance makes Vzz more positive, but uneven p orbitals, which aren't counted, often outweigh it.", "The gradient at Pt is what is left of large parts that cancel.", "The gradient at Au1, Au2, Au3 and Au4 is less sure than the known error says. Those of linear gold(I) were 11 to 38% too small, and those of square-planar gold(III) up to 1.9 mm/s off, most of all where the measured one is near zero.", "At Mg and Pt, a coarser mesh of k-points may change the gradient by up to a quarter, or by 0.04 × 10²¹ V/m² where it is small.", "Where the asymmetry is near 1, Vzz's sign and axis say little."]}, "run_times": {"this_property": ["r²SCAN single point with electric field gradients (11 atoms, 1,080 k-points): 62 s on 16 vCPUs (Intel Xeon).", "r²SCAN single point with electric field gradients on a coarser k-mesh as a check (11 atoms, 540 k-points): 37 s on 4 vCPUs (AMD EPYC).", "r²SCAN single point (11 atoms, 540 k-points): 24 s on 16 vCPUs (AMD EPYC).", "Together these used 25 vCPU-minutes."]}}